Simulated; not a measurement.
{"formula": "Fe3Ni13", "space_group": "P-6m2", "property": "Bader charges", "method": {"name": "r²SCAN, with Bader's analysis of the density", "program": "our DFT code", "known_error": "In our tests on over 100 crystals, our DFT code's and VASP's mean charges of an element differed by 0.01 e in the median, and by about 0.3 e at most, in perchlorates, where our DFT code's match a calculation with all the electrons."}, "notes": ["Sites are numbered by element in the order of the structure's list, and are given only where an element's atoms differ by 0.05 e or more.", "A Bader charge is not an oxidation state: in a salt it's usually smaller, and in an alloy it also counts how the atoms share the space.", "Our own script averages the atoms' charges, and gives any maximum of the density on a bond between two like atoms of a non-metal or metalloid to those atoms.", "Electrons between the atoms, as in an electride, count as an atom's unless the density has a maximum there.", "The remaining notes are on the crystal's structure and ground state.", "r²SCAN puts the magnetic metals Cr, Fe and Co too low in energy beside many of their compounds, so one that has been made can seem unstable, most of all where that element is among its competing phases.", "r²SCAN can give a metal moments that are too large, or that the real one lacks, and can choose the wrong order."], "structure": {"cell": {"a": 4.958, "c": 8.091}, "sites": [["Fe", "1a", 0, 0, 0], ["Fe", "2h", "1/3", "2/3", 0.2494], ["Ni", "1f", "2/3", "1/3", 0.5], ["Ni", "3j", 0.5026, 0.4974, 0], ["Ni", "3k", 0.1638, 0.8362, 0.5], ["Ni", "6n", 0.8336, 0.1664, 0.2501]], "relaxed_in": "r²SCAN", "starting_structure": "a calculated one from the Alexandria database"}, "values": {"mean_charges_e": {"Fe": 0.52, "Ni": -0.12}, "charges_of_unlike_sites_e": {"Ni1": 0.03, "Ni2": -0.18, "Ni3": -0.1, "Ni4": -0.12}, "mean_basin_volumes_Å3": {"Fe": 10.1, "Ni": 10.9}}, "ground_state": {"method": "r²SCAN", "program": "our DFT code", "energy_above_hull_meV_per_atom": 20, "magnetic_order": "ferromagnetic"}, "run_times": {"this_property": ["Our DFT code, r²SCAN single point with Bader charges (16 atoms, 600 k-points, spin-polarised): 88 s on 16 vCPUs (AMD EPYC)."]}}